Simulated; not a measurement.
{"formula": "CuMg9O10", "space_group": "C2/m", "property": "surface energy and band edges", "of": {"face": "(4 0 -1)", "terminations": ["Cu, with O at 0.17 Å beneath it as cut", "O, with Mg at 0.15 Å, O at 0.31 Å, Mg at 0.46 Å, O at 0.60 Å and Mg at 0.82 Å beneath it as cut"]}, "method": {"name": "r²SCAN on a slab", "program": "dft"}, "notes": ["The cut breaks 20.5 Mg–O (2.05 to 2.17 Å) and 5.1 Cu–O (2.03 to 2.18 Å) bonds per nm², for the two new faces together.", "The slab's two sides differ, so its energy and stress are their means, and any pair of numbers is in the order of the terminations.", "The slab is bare and stoichiometric. A learned potential (PET-OMat) chose its cut.", "The remaining notes are on the crystal's structure and ground state.", "r²SCAN can choose the wrong magnetic order, or give one to a crystal that really has none."], "caution": "Some of these results are doubtful; see the notes after them.", "structure": {"cell": {"a": 12.827, "b": 2.993, "c": 9.899, "beta": 101.32}, "sites": [["Cu", "2a", 0, 0, 0], ["Mg", "2d", 0, 0.5, 0.5], ["Mg", "4i", 0.1009, 0, 0.3022], ["Mg", "4i", 0.1995, 0, 0.6004], ["Mg", "4i", 0.3023, 0, 0.898], ["Mg", "4i", 0.403, 0, 0.2004], ["O", "4i", 0.0498, 0, 0.6493], ["O", "4i", 0.1468, 0, 0.9523], ["O", "4i", 0.2517, 0, 0.2484], ["O", "4i", 0.3491, 0, 0.5487], ["O", "4i", 0.4468, 0, 0.8408]], "relaxed_in": "r²SCAN", "starting_structure": "a calculated one from the Materials Project", "slab": {"atoms": 240, "thickness_A": 19.1, "surface_cell": {"a": 2.99, "b": 39.15, "gamma": 90.0}}}, "values": {"mean_surface_energy_J_per_m2": null, "ionisation_energy_eV": null, "electron_affinity_eV": null}, "ground_state": {"method": "r²SCAN", "program": "dft", "energy_above_hull_meV_per_atom": 29, "magnetic_order": "antiferromagnetic"}, "notes_on_the_results": {"notes": ["As cut, the slab has an electric field inside, from a polar cut or from charge that passes between its sides, and it wasn't relaxed. Another termination of this face needn't have one. Such a field tilts a slab's levels, and makes its energy depend on its thickness. So its figures are unreliable, and none is given as a value.", "The remaining notes are on the crystal's structure and ground state.", "Without a U, the gap in r²SCAN of a compound with moments on an open d shell can be several times too narrow."], "on_the_method": {"known_error": "None applies, since it gives no value."}}, "run_times": {"this_property": ["The learned potential PET-OMat, first guess at the structure, which DFT may not use (40 atoms): 9 s on 4 vCPUs (AMD EPYC).", "The learned potential PET-OMat, screening and relaxations of candidate slabs, 6 runs: from 11 s (at most 96 atoms) to 13 min (at most 200 atoms, 13 faces) on 16 vCPUs, summing to 22 min.", "r²SCAN relaxation in a fixed cell, 6 runs (spin-polarised, cell with vacuum): from 3.0 min (200 atoms, 4 k-points, 5 steps) to 8.4 min (160 atoms, 13 k-points, 4 steps) on 16 vCPUs (AMD EPYC), summing to 35 min.", "r²SCAN relaxation in a fixed cell (240 atoms, 13 k-points, spin-polarised, cell with vacuum, 6 steps): 14 min on 32 vCPUs (AMD EPYC).", "r²SCAN single point, 11 runs (spin-polarised): from 20 s (40 atoms, 90 k-points) to 19 min (160 atoms, 38 k-points, cell with vacuum) on 16 vCPUs (AMD EPYC), summing to 54 min.", "r²SCAN single point, 2 runs (240 atoms, 38 k-points, spin-polarised, cell with vacuum): 22 to 26 min each on 32 vCPUs (Intel Xeon).", "r²SCAN single point with band energies, 4 runs (spin-polarised): from 10 s (40 atoms, 24 k-points, bands at 1 k-point) to 21 min (320 atoms, 9 k-points, bands at 14 k-points, cell with vacuum) on 16 vCPUs (AMD EPYC), summing to 36 min.", "HSE06 single point with band energies (40 atoms, 24 k-points, bands at 2 k-points, spin-polarised): 80 s on 16 vCPUs (AMD EPYC).", "HSE06 single point (120 atoms, 6 k-points, spin-polarised, cell with vacuum): 18 min on 16 vCPUs (AMD EPYC).", "Together these used 77 vCPU-hours.", "These runs were for 4 cuts of its faces together."]}}